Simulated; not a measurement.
{"formula": "Ba3Lu2O6", "space_group": "I4/mmm", "property": "vacancy", "of": {"defect": "O vacancy", "site": ["O", "4e", 0, 0, 0.3021], "charge": 0}, "method": {"name": "r²SCAN supercell, relaxed in a fixed cell", "program": "dft", "known_error": "In 25 pure metals the vacancy's energy was 0.3 eV from the measured one on average and up to 1.1 eV off, and O's in twelve oxides 0.8 eV and up to 1.9; no alloy or metallic compound was checked, and of magnetic compounds only two oxides, whose O vacancies were 0.3 and 0.9 eV too high."}, "notes": ["It is in a supercell of 99 atoms that repeats every 12.9 Å.", "In the compound the chemical potential of O is at most its element's, and wherever it is lower, the vacancy costs less by as much.", "Only the neutral defect was calculated, though in a crystal with a gap a charged one may cost less.", "An element's sites are numbered in the order in which the structure lists them.", "The remaining notes are on the crystal's structure and ground state.", "The gap in r²SCAN is typically 20 to 30% too narrow, by our tests."], "values": {"formation_energy_with_its_atom_put_in_its_element_eV": 6.03, "the_same_with_no_atom_moved_eV": 6.36, "element_as": "O₂ molecules", "change_of_net_moment_muB": 0.0}, "structure": {"cell": {"a": 4.296, "c": 21.443}, "sites": [["Ba", "2a", 0, 0, 0], ["Ba", "4e", 0, 0, 0.1825], ["Lu", "4e", 0, 0, 0.3982], ["O", "4e", 0, 0, 0.3021], ["O", "8g", 0, 0.5, 0.0838]], "relaxed_in": "r²SCAN", "starting_structure": "a calculated one, made by putting other elements into a structure from the Materials Project or the Crystallography Open Database and relaxing it with the learned potential PET-OMat"}, "ground_state": {"method": "r²SCAN", "program": "dft", "energy_above_hull_meV_per_atom": 16, "magnetic_order": "none"}, "notes_on_the_results": {"notes": ["Of the sites that DFT relaxed, the cheapest is O1.", "Relaxing moves the nearest atom, Lu, by 0.08 Å outwards.", "The crystal's gap in r²SCAN is 2.75 eV, and the vacancy leaves 2.0 electrons in it, about 1.9 eV above the valence band.", "One Ba lies 9.1 Å away, about as far as the supercell reaches, yet its bond to one O, which is 8.1 Å from the defect, goes from 3.02 to 3.18 Å. So the distortion may be that of the defect and its copies together, and a lone one's may differ. A learned potential (PET-OMat) gave DFT its first guesses, and found no other low minimum by pushing the atoms around this vacancy. Also relaxed: O2, 0.34 eV higher (its largest move is O's 0.16 Å and its highest filled level lies about 2.7 eV above the valence band)."]}, "run_times": {"this_property": ["The learned potential PET-OMat, relaxations of a supercell with a vacancy (98 atoms, 2 defect positions): 60 s on 16 vCPUs (AMD EPYC).", "r²SCAN relaxation in a fixed cell, 5 runs (4 k-points): from 38 s (98 atoms, 7 steps) to 2.3 min (98 atoms, spin-polarised, 11 steps) on 16 vCPUs (AMD EPYC), summing to 6.8 min.", "r²SCAN single point, 7 runs (98 atoms, spin-polarised): from 42 s (4 k-points) to 1.8 min (16 k-points) on 16 vCPUs (AMD EPYC), summing to 8.0 min.", "r²SCAN single point, 2 runs (11 atoms): 8 s (36 k-points) and 12 s (144 k-points) on 4 vCPUs (AMD EPYC).", "Together these used 4.2 vCPU-hours.", "Its runs, timed or not, include those on the perfect crystal, but not any shared ones behind its element's energy."]}}